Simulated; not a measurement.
{"formula": "Ca2MgCu4Si3", "space_group": "P-4m2", "property": "electric field gradients and quadrupole couplings", "method": {"name": "r²SCAN", "program": "dft", "known_error": "In our tests on 74 crystals, 83 quadrupole couplings of various elements lay typically 10% from the measured ones, and within 25% four times in five, though small ones can be far off."}, "notes": ["The gradients are for atoms at rest. Vzz is the tensor's principal value of largest size. A coupling is the size of eQVzz/h, for the isotope's tabulated quadrupole moment Q (Stone, IAEA, INDC(NDS)-0833, 2021). A site's number counts its element's sites in the structure's order."], "caution": "Some of these results are doubtful; see the notes after them.", "structure": {"cell": {"a": 4.101, "c": 10.005}, "sites": [["Ca", "2g", 0, 0.5, 0.2644], ["Mg", "1a", 0, 0, 0], ["Cu", "1c", 0.5, 0.5, 0.5], ["Cu", "1d", 0, 0, 0.5], ["Cu", "2g", 0, 0.5, 0.857], ["Si", "1b", 0.5, 0.5, 0], ["Si", "2g", 0, 0.5, 0.6253]], "relaxed_in": "r²SCAN", "starting_structure": "a calculated one from the Alexandria database"}, "values": {"sites": {"Ca": {"Vzz_1e21_V_per_m2": 1.35, "asymmetry": 0.24, "isotope": "43Ca", "quadrupole_coupling_size_MHz": 1.34, "highest_NQR_line_MHz": 0.285}, "Mg": {"Vzz_1e21_V_per_m2": 0.94, "asymmetry": 0.0, "isotope": "25Mg", "quadrupole_coupling_size_MHz": 4.51, "highest_NQR_line_MHz": 1.35}, "Cu1": {"Vzz_1e21_V_per_m2": -0.16, "asymmetry": 0.0, "Vzz_axis": "along c", "isotope": "63Cu", "quadrupole_coupling_size_MHz": 0.841, "highest_NQR_line_MHz": 0.42}, "Cu2": {"Vzz_1e21_V_per_m2": 0.74, "asymmetry": 0.0, "Vzz_axis": "along c", "isotope": "63Cu", "quadrupole_coupling_size_MHz": 3.96, "highest_NQR_line_MHz": 1.98}, "Cu3": {"Vzz_1e21_V_per_m2": 5.49, "asymmetry": 0.29, "Vzz_axis": "at right angles to c", "isotope": "63Cu", "quadrupole_coupling_size_MHz": 29.2, "highest_NQR_line_MHz": 14.8}, "Si1": {"Vzz_1e21_V_per_m2": 0.4, "asymmetry": 0.0}, "Si2": {"Vzz_1e21_V_per_m2": 0.27, "asymmetry": 0.31}}}, "ground_state": {"method": "r²SCAN", "program": "dft", "energy_above_hull_meV_per_atom": 45, "magnetic_order": "none"}, "notes_on_the_results": {"notes": ["At Cu1, a coarser mesh of k-points changes the gradient by 22%.", "By Löwdin's projections, Cu1's d orbitals hold 9.68 electrons, and dxy + dx²−y² − (dxz + dyz)/2 − dz² is 0.00, with z along the axis of Vzz; Cu2's d orbitals hold 9.69 electrons, and dxy + dx²−y² − (dxz + dyz)/2 − dz² is 0.00, with z along the axis of Vzz; Cu3's d orbitals hold 9.74 electrons, and dxy + dx²−y² − (dxz + dyz)/2 − dz² is −0.04, with z along the axis of Vzz. These counts move charge from anions to cations, so they compare only between sites with like neighbours, and to about 0.03 electron. A positive imbalance makes Vzz more positive, but uneven p orbitals, which aren't counted, often outweigh it.", "At Ca, Mg, Si1 and Si2, a coarser mesh of k-points may change the gradient by up to a quarter, or by 0.04 × 10²¹ V/m² where it is small."]}, "run_times": {"this_property": ["r²SCAN single point with electric field gradients, 2 runs (10 atoms): 21 s (1,152 k-points) and 25 s (2,312 k-points) on 16 vCPUs (AMD EPYC).", "r²SCAN single point (10 atoms, 576 k-points): 54 s on 4 vCPUs (AMD EPYC).", "Together these used 16 vCPU-minutes."]}}